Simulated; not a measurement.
{"formula": "Rb2NiS2", "space_group": "Immm", "property": "relaxed structure and formation energy", "method": {"name": "r²SCAN+rVV10", "program": "dft"}, "notes": ["A learned potential took the relaxation's first steps, and DFT finished it. No distortion of lower symmetry was looked for, except any that an order of spins or orbitals brings, so the crystal may be unstable against one.", "The hull is built from a list of measured and predicted phases of these elements, in the same method. Most of those were relaxed by a learned potential and then loosely by DFT, which in a few left the potential's cell as it was.", "In our tests the cohesive energies of 22 transition metals missed by 0.4 eV per atom on average, and a compound carries its elements' errors in proportion.", "The formation energy is relative to bcc Rb, ferromagnetic fcc Ni and orthorhombic S₈."], "caution": "Some of these results are doubtful; see the notes after them.", "structure": {"cell": {"a": 3.436, "b": 7.238, "c": 9.772}, "sites": [["Rb", "4i", 0, 0, 0.3104], ["Ni", "2b", 0, 0.5, 0.5], ["S", "4g", 0, 0.1997, 0]], "relaxed_in": "r²SCAN+rVV10", "before_relaxation": {"source": "a calculated one from the Alexandria database", "space_group": "Immm", "cell": {"a": 3.498, "b": 7.311, "c": 9.977}, "sites": [["Rb", "4i", 0, 0, 0.3103], ["Ni", "2b", 0, 0.5, 0.5], ["S", "4g", 0, 0.1963, 0]]}}, "values": {"formation_energy_eV_per_atom": -1.015, "energy_above_hull_meV_per_atom": 3, "cohesive_energy_eV_per_atom": 3.56, "band_gap_eV": 0.97, "gap_is_direct": false, "least_direct_gap_eV": 1.37, "density_g_per_cm3": 4.01, "volume_Å3_per_atom": 24.3, "magnetic_order": "none", "dimensions_of_bonding": 3, "is_polar": false, "nearest_neighbours_Å": {"Ni–S": 2.25, "Rb–S": 3.33}, "neighbours": {"Rb": "6 S (4 at 3.33 and 2 at 3.36 Å)", "Ni": "4 S at 2.25 Å [NiS₄ square, angles 80 to 100°]", "S": "2 Ni at 2.25 Å (100° apart) and 6 Rb (4 at 3.33 and 2 at 3.36 Å)"}, "shortest_distances_of_other_pairs_Å": {"Rb–Rb": 3.44, "Ni–Ni": 3.44, "Rb–Ni": 3.49}, "lowest_mixture_of_other_formulas": [{"formula": "Rb2Ni3S4", "space_group": "Fmmm", "share_of_atoms": 0.6, "formation_energy_eV_per_atom": -0.879, "structure_is_from": "the Materials Project"}, {"formula": "Rb2S", "space_group": "Fm-3m", "share_of_atoms": 0.4, "formation_energy_eV_per_atom": -1.227, "structure_is_from": "the Materials Project"}], "energy_above_that_mixture_meV_per_atom": 3}, "notes_on_the_results": {"notes": ["Through its 4 S, Ni shares edges with 2 Ni. That count leaves out Rb.", "Learned potentials relaxed some other structures of this formula and put them higher, and DFT didn't calculate them, so one may still be lower. The nearest is in space group Ibam, and is estimated to lie about 55 meV per atom higher.", "The relaxed crystal is itself among the listed phases, one built by analogy with a form of Rb₂PtS₂.", "No moments survive from a start with parallel spins.", "The band gap is indirect, from Γ to a point near k = (0.27, 0.52, 0). The least direct gap lies at a point near k = (0.22, 0.47, 0). Here k is in the reciprocal axes of the conventional cell.", "At its size, the gap in r²SCAN+rVV10 is typically 20 to 40% too narrow, by our tests, and can be under half the real one."], "on_the_method": {"known_error": "On compounds with a large volume per atom in our tests, it missed measured formation enthalpies by 0.06 eV per atom and volumes by 1.7% on average. Its competing phases and elements may have used any of our builds. Put on one zero, their energies agreed within 0.13 meV per atom in nine of ten, but about one magnetic run in fifty ended in another state."}}, "run_times": {"relaxation_and_ground_state": ["The learned potential PET-OMat, first guess at the structure, which DFT may not use (5 atoms): 14 s on 4 vCPUs (Intel Xeon).", "r²SCAN+rVV10 single point, 2 runs (5 atoms): 10 s (80 k-points, spin-polarised) and 12 s (324 k-points) on 4 vCPUs (Intel Xeon).", "r²SCAN+rVV10 relaxation (5 atoms, 80 k-points, 5 steps): 11 s on 4 vCPUs (Intel Xeon).", "r²SCAN+rVV10 single point with band energies, 2 runs (5 atoms, 288 k-points): 12 s (bands at 49 k-points) and 19 s (bands at 194 k-points) on 4 vCPUs (Intel Xeon).", "Together these used 5.2 vCPU-minutes."]}}